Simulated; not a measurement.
{"formula": "Cs5KF6", "space_group": "C2/m", "property": "spin–orbit splittings at the band edges", "method": {"name": "r²SCAN with spin–orbit coupling", "program": "dft", "known_error": "In our tests on 11 semiconductors with no atom heavier than tellurium, r²SCAN's split-off energies were typically 5% under the measured ones (in Carrier and Wei, arXiv:cond-mat/0403409), while its gaps are usually too narrow, and its spin splittings have had only one test against measurement (Sakano et al., arXiv:1205.3005)."}, "notes": ["The bands, and so the gap, were made self-consistent with spin–orbit coupling, with no atom moved.", "The crystal has an inversion, which with time reversal keeps every level twofold, so no band's spins are split.", "Coordinates of k are in the reciprocal axes of the conventional cell.", "The remaining notes are on the crystal's structure and ground state.", "The gap of a halide in r²SCAN is typically 25 to 35% too narrow, by our tests."], "values": {"r²SCAN_gap_without_the_coupling_eV": 6.19, "r²SCAN_gap_with_the_coupling_eV": 6.17, "valence_top_at": "zone-boundary point k = (0, 1, 0)", "conduction_bottom_at": "Γ", "valence_spin_splitting_meV": 0, "valence_spin_splitting_coefficient_α_eV_Å": 0, "conduction_spin_splitting_meV": 0, "conduction_spin_splitting_coefficient_α_eV_Å": 0}, "structure": {"cell": {"a": 7.238, "b": 12.529, "c": 7.219, "beta": 109.55}, "sites": [["Cs", "2a", 0, 0, 0], ["Cs", "4g", 0, 0.3326, 0], ["Cs", "4h", 0, 0.1665, 0.5], ["K", "2d", 0, 0.5, 0.5], ["F", "4i", 0.269, 0, 0.7399], ["F", "8j", 0.2346, 0.3446, 0.7378]], "relaxed_in": "r²SCAN", "starting_structure": "a calculated one from the Alexandria database"}, "ground_state": {"method": "r²SCAN", "program": "dft", "energy_above_hull_meV_per_atom": 14, "magnetic_order": "none"}, "notes_on_the_results": {"notes": ["Without the coupling, neither edge is a threefold level that lies clear of the other bands, so no split-off energy is given."]}, "run_times": {"this_property": ["r²SCAN+SOC single point with band energies (12 atoms, 36 k-points, with a search for the band edges over many further k-points): 12 s on 16 vCPUs (Intel Xeon)."]}}